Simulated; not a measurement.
{"formula": "La3Mg2Ag3", "space_group": "P6_3/mcm", "property": "electric field gradients and quadrupole couplings", "method": {"name": "r²SCAN", "program": "dft", "known_error": "In our tests on 74 crystals, 83 quadrupole couplings of various elements lay typically 10% from the measured ones, and within 25% four times in five, though small ones can be far off."}, "notes": ["The gradients are for atoms at rest. Vzz is the tensor's principal value of largest size. A coupling is the size of eQVzz/h, for the isotope's tabulated quadrupole moment Q (Stone, IAEA, INDC(NDS)-0833, 2021)."], "caution": "Some of these results are doubtful; see the notes after them.", "structure": {"cell": {"a": 8.996, "c": 6.064}, "sites": [["La", "6g", 0.2629, 0, 0.25], ["Mg", "4d", "1/3", "2/3", 0], ["Ag", "6g", 0.5979, 0, 0.25]], "relaxed_in": "r²SCAN", "starting_structure": "a calculated one from the Alexandria database"}, "values": {"sites": {"La": {"Vzz_1e21_V_per_m2": 5.06, "asymmetry": 0.8, "Vzz_axis": "along c", "isotope": "139La", "quadrupole_coupling_size_MHz": 25.2, "highest_NQR_line_MHz": 5.03}, "Mg": {"Vzz_1e21_V_per_m2": 0.09, "asymmetry": 0.0, "isotope": "25Mg", "quadrupole_coupling_size_MHz": 0.415, "highest_NQR_line_MHz": 0.124}, "Ag": {"Vzz_1e21_V_per_m2": 8.72, "asymmetry": 0.31}}}, "ground_state": {"method": "r²SCAN", "program": "dft", "energy_above_hull_meV_per_atom": 29, "magnetic_order": "none"}, "notes_on_the_results": {"notes": ["At Mg and Ag, a coarser mesh of k-points may change the gradient by up to a quarter, or by 0.04 × 10²¹ V/m² where it is small.", "Where the asymmetry is near 1, Vzz's sign and axis say little."]}, "run_times": {"this_property": ["r²SCAN single point with electric field gradients (16 atoms, 539 k-points): 18 s on 16 vCPUs (AMD EPYC).", "r²SCAN single point with electric field gradients (16 atoms, 288 k-points): 71 s on 4 vCPUs (Intel Xeon).", "Together these used 9.5 vCPU-minutes."]}}